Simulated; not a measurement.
{"fragment": "H", "formula": "H", "covered_by": "C2H5*, 6 in the cell, or 5.9 a nm²", "face": "Ru(0001)", "about": "Part of a network of reactions for the thermal atomic layer deposition of Ru on itself. The slab was cut from the crystal at rev-vdW-DF2's lattice (a = 2.711, c = 4.276 Å), and is 6.4 Å thick, with its lowest 50% of atoms held. In rev-vdW-DF2's tests of this slab with Cl, CO and an adatom, a finer k-mesh than the energies' moved an energy of adsorption by up to 0.01 eV (0.5%), a wider cell (where the site was the same) by 0.01 eV (0.6%), and more held layers by 0.07 eV (3.3%), where the percentages are of those energies' mean size.", "method": "Plane-wave PAW DFT in our DFT code. rev-vdW-DF2 made the structures and vibrations, from starts that learned potentials proposed, and r²SCAN+rVV10, optB88-vdW and RPBE are single points on those structures. optB88-vdW is close kin to rev-vdW-DF2, so their agreement shows little. RPBE has no dispersion, so it binds large fragments too weakly, to the slab and to each other. A star marks what is adsorbed. Energies are electronic, with no zero-point energy unless they say so. PET-MAD ran with D3 dispersion. The slab is Ru64, with its lowest 32 atoms held, in a cell of 1.02 nm² by 22.5 Å, with a dipole correction. Its k-mesh is 2×2 shifted for structures and 3×3 shifted for energies, which are extrapolated from a Gaussian smearing of 0.2 eV. Each energy had a search for lower electronic states. rev-vdW-DF2's also tested for a magnet, and the other methods have spin only where it found one. In a bond or a structure the slab's atoms are marked (s) and the layer's (l), and z is from the slab's highest atom under the layer alone. Atoms count as bonded within 1.22 times the sum of their covalent radii plus 0.1 Å, and hollows of different stacking aren't told apart. Wavenumbers are with the slab held still, so by the reduced mass the stretch of a bond to one of its atoms is too low, by up to about half where that atom is much the lighter. The layer is held still too, so the stretch of a heavy atom's bond to one of its light atoms can be several times too low. The layer's copies are spectators, and whatever the equation names is added to them. Every structure has that same count, which stay whole on the slab but are arranged anew, and its energy is taken against the layer alone, as its own search arranged it, which needn't be the lowest way. What is added can squeeze the spectators into the rest of a small cell, which can cost more than on a wide face at this coverage. Only a metal atom that is added, bare or in a complex, may bond to spectators, and not if one of its ligands is their like. Any other bond to one counts as another species, and so as another step. Whether such a layer would form, or last at a process's temperature, isn't tested here.", "the_layer_alone_in_rev-vdW-DF2": {"copies_by_their_bonds": {"C to 3 Ru; H to 1 Ru": 2, "C to 1 Ru": 2, "C to 3 Ru; H to 1 Ru (×2)": 1, "C to 2 Ru; H to 1 Ru": 1}}, "known_errors": ["Against 9 binding energies of H, O and small molecules on Ru, Rh and Ir, derived from measurements, the mean absolute error was 0.33 eV (29% of the mean size) in rev-vdW-DF2, 0.49 (43%) in r²SCAN+rVV10, 0.33 (29%) in optB88-vdW and 0.29 (25%) in RPBE. In rev-vdW-DF2, all of them were too strong. RPBE's error is mostly that of NH₃ and two alkanes, which it binds too weakly or not at all. In rev-vdW-DF2, 7 differences between them of over 0.2 eV (0.61 on average) were 25% off, and 100% had the right sign. So rev-vdW-DF2 missed our pass mark (0.2 eV and 25%, with differences under 50% off and 85% right in sign). Trends between faces are barely tested. No measured case had a halogen, a precursor or a large ligand, or was on Mo or a compound.", "That check is of clean faces. Among spectators only two values were checked, water's binding among O on Ru and CO's barrier to burning among O on Rh (with 0.44 of a layer, against the measured 0.5), and the mean absolute error was 0.18 eV (20% of the mean size) in rev-vdW-DF2, 0.33 (37%) in r²SCAN+rVV10, 0.18 (21%) in optB88-vdW and 0.27 (30%) in RPBE. These are too few for a pass.", "A lower arrangement may exist. A fragment that is no step's reactant has seldom had such a start.", "Of 161 random states and tops on covered faces, a search twice as long from another seed found one lower by over 0.1 eV for 29 (18%), by 1.12 eV at most, and only a higher one for 25. It found one for 1 of the 2 that had none.", "In 14 random cases with no spin in the narrower cells, VASP's r²SCAN+rVV10 gave the saddles' heights over their two ends within 0.008 eV of this program's on average (1.0% of their mean size), and 0.04 eV at worst."], "search": "The learned potential PET-MAD relaxed 72 starts, and then 32 changes to the lowest. Some were set aside, as a spectator broke up (9 starts); a spectator rose out of contact with the slab (3 starts). Another learned potential relaxed the lowest again. DFT relaxed 5 of the proposed structures.", "reaction": "0.5 H2(g) → H*", "its_energy_eV": {"covered": {"rev-vdW-DF2": -0.58, "r²SCAN+rVV10": -0.7, "optB88-vdW": -0.49, "RPBE": -0.46, "range": "0.24 eV, 43% of their mean size (0.21 eV without RPBE)", "signs": "agree"}, "clean": {"rev-vdW-DF2": -0.62, "r²SCAN+rVV10": -0.73, "optB88-vdW": -0.56, "RPBE": -0.47}}, "rise_from_the_clean_face_eV": {"rev-vdW-DF2": 0.04, "r²SCAN+rVV10": 0.03, "optB88-vdW": 0.07, "RPBE": 0.01, "range": "0.06 eV, of values near zero (0.04 eV without RPBE)", "signs": "too near zero to tell"}, "in_rev-vdW-DF2": {"bonded": "H to 3 Ru", "bonded_on_the_clean_face": "H to 3 Ru", "bonds_to_the_slab_Å": {"H1–Ru(s)": [1.88, 1.89, 1.91]}, "bader_charge_e": -0.26, "work_function_eV": {"the_layer_alone": 3.65, "with_it": 3.61}, "wavenumbers_cm-1": "781 911 1134", "to_the_nearest_spectators_Å": ["H1–C(l) 2.83", "H1–C(l) 2.85", "H1–C(l) 3.06"], "structure_Å": "H1 0.00 0.00 0.97; Ru(s) -0.01 -1.60 -0.01; Ru(s) -1.38 0.90 0.01; Ru(s) 1.39 0.88 0.04; C(l) 1.88 1.88 1.92; C(l) -1.55 2.28 1.70; C(l) 0.05 -2.97 1.68"}, "run_times": ["a search for a fragment's layers with the learned potential PET-MAD (141 atoms): 2,943 s on 16 vCPUs (AMD EPYC).", "anneals by molecular dynamics, and relaxations with a learned potential, and not DFT (106 atoms): 96 s on one shared H100.", "relaxations with a learned potential, and not DFT, 2 runs (106 to 107 atoms): 1 to 2 s each on one shared H100.", "rev-vdW-DF2 relaxation of a slab in our DFT code, 9 runs (106 to 107 atoms): 63 to 214 s each on 16 vCPUs (AMD EPYC, Intel Xeon).", "rev-vdW-DF2 single point on a slab in our DFT code, with a search for lower electronic states, 4 runs (106 to 107 atoms): 45 to 811 s each on 16 vCPUs (AMD EPYC, Intel Xeon).", "a search for a fragment's poses with the learned potential PET-MAD (65 atoms): 41 s on 16 vCPUs (AMD EPYC).", "a search for a fragment's poses among spectators with the learned potential PET-MAD (107 atoms): 645 s on 16 vCPUs (Intel Xeon).", "r²SCAN+rVV10 single point on a slab in our DFT code, with a search for lower electronic states, 2 runs (106 to 107 atoms): 175 to 321 s each on 16 vCPUs (AMD EPYC, Intel Xeon).", "optB88-vdW single point on a slab in our DFT code, with a search for lower electronic states, 2 runs (106 to 107 atoms): 68 to 78 s each on 16 vCPUs (AMD EPYC).", "RPBE single point on a slab in our DFT code, with a search for lower electronic states, 2 runs (106 to 107 atoms): 45 to 79 s each on 16 vCPUs (AMD EPYC).", "rev-vdW-DF2 force constants of an adsorbate by finite differences in our DFT code (107 atoms): 80 s on 16 vCPUs (AMD EPYC)."]}